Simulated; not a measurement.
{"formula": "SrGaH4I", "space_group": "C2/m", "property": "spin–orbit splittings at the band edges", "method": {"name": "r²SCAN with spin–orbit coupling", "program": "dft", "known_error": "In our tests on 11 semiconductors with no atom heavier than tellurium, r²SCAN's split-off energies were typically 5% under the measured ones (in Carrier and Wei, arXiv:cond-mat/0403409), while its gaps are usually too narrow, and its spin splittings have had only one test against measurement (Sakano et al., arXiv:1205.3005)."}, "notes": ["The bands, and so the gap, were made self-consistent with spin–orbit coupling, with no atom moved.", "The crystal has an inversion, which with time reversal keeps every level twofold, so no band's spins are split.", "Coordinates of k are in the reciprocal axes of the conventional cell.", "The remaining notes are on the crystal's structure and ground state.", "The gap in r²SCAN is typically 20 to 30% too narrow, by our tests."], "structure": {"cell": {"a": 12.911, "b": 6.083, "c": 6.711, "beta": 95.25}, "sites": [["Sr", "4i", 0.2127, 0, 0.2372], ["Ga", "4i", 0.0946, 0, 0.7711], ["H", "4i", 0.0233, 0, 0.1901], ["H", "4i", 0.1126, 0, 0.5454], ["H", "8j", 0.1522, 0.2054, 0.8895], ["I", "4i", 0.3711, 0, 0.6573]], "relaxed_in": "r²SCAN", "starting_structure": "a calculated one from the Alexandria database"}, "values": {"r²SCAN_gap_without_the_coupling_eV": 4.06, "r²SCAN_gap_with_the_coupling_eV": 3.96, "valence_top_at": "near k = (0.29, 0.26, −0.47)", "conduction_bottom_at": "Γ", "valence_spin_splitting_meV": 0, "valence_spin_splitting_coefficient_α_eV_Å": 0, "conduction_spin_splitting_meV": 0, "conduction_spin_splitting_coefficient_α_eV_Å": 0}, "ground_state": {"method": "r²SCAN", "program": "dft", "energy_above_hull_meV_per_atom": 40, "magnetic_order": "none"}, "notes_on_the_results": {"notes": ["Without the coupling, neither edge is a threefold level that lies clear of the other bands, so no split-off energy is given."]}, "run_times": {"this_property": ["r²SCAN+SOC single point with band energies (14 atoms, 36 k-points, with a search for the band edges over many further k-points): 17 s on 16 vCPUs (Intel Xeon)."]}}